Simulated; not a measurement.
{"formula": "Bi10Mo3O24", "space_group": "C2", "property": "spontaneous polarisation and its reversal", "method": {"name": "r²SCAN, by the Berry phase along a path from a relaxed non-polar structure, at 0 K", "program": "The DFT code, with our own scripts for that structure, the path, the branch and the barrier", "known_error": "In our tests on 22 ferroelectric phases, the polarisation at 0 K was typically 28% from the one measured at finite temperature and usually too high, by half or more in all five with barriers under 5 meV per atom. At worst it was 6.6 times the measured one in SrBi₂Ta₂O₉ and 3.5 times in Sn₂P₂S₆, or 1.9 and 2.3 times other published values, which we took up only after seeing those misses. No measurement tests the barrier or the field."}, "notes": ["The polarisation by this route is the change from the reference, a non-polar structure halfway to the reversed crystal, on the one branch that the Berry phase follows over 11 points of a path from there to the crystal, which are interpolated and not relaxed. It is the charge that this route carries, and one that moves other atoms, or turns whole molecules, can give another size or the opposite sign.", "The reference was relaxed with its symmetry held, and is given with its own axes, origin and order of sites.", "The reference is the top of the path. Another route could be easier.", "Of two possible references that were found, DFT was given only the one that a learned potential, PET-OMat, chose after relaxing each itself. No value here is the potential's.", "Where a cation has a lone pair, as Pb, Bi and Sn can, r²SCAN can greatly overstate the polar distortion, as it did in PbTiO₃ and Sn₂P₂S₆.", "The values leave out spin–orbit coupling.", "The remaining notes are on the crystal's structure and ground state.", "With spin–orbit coupling a gap in r²SCAN is usually too narrow, so it needn't be nearer the real one than the gap without."], "caution": "Some of these results are doubtful; see the notes after them.", "structure": {"cell": {"a": 23.731, "b": 5.658, "c": 8.728, "beta": 95.89}, "sites": [["Bi", "4c", 0.0367, 0.0003, 0.3241], ["Bi", "4c", 0.0759, 0.5, 0.5908], ["Bi", "4c", 0.1483, 0.4789, 0.2475], ["Bi", "4c", 0.1929, 0.9183, 0.5457], ["Bi", "4c", 0.2396, 0.4765, 0.8127], ["Mo", "2a", 0, 0.5171, 0], ["Mo", "4c", 0.1265, 0.9575, 0.9251], ["O", "2b", 0, 0.2048, 0.5], ["O", "2b", 0, 0.7187, 0.5], ["O", "4c", 0.0101, 0.3475, 0.8353], ["O", "4c", 0.06, 0.6988, 0.0511], ["O", "4c", 0.0757, 0.8921, 0.7665], ["O", "4c", 0.1029, 0.2668, 0.4051], ["O", "4c", 0.1086, 0.1363, 0.0815], ["O", "4c", 0.1084, 0.7557, 0.4246], ["O", "4c", 0.171, 0.7154, 0.9891], ["O", "4c", 0.1756, 0.1389, 0.8372], ["O", "4c", 0.1756, 0.5725, 0.6438], ["O", "4c", 0.222, 0.7493, 0.3477], ["O", "4c", 0.2231, 0.2641, 0.3131]], "relaxed_in": "r²SCAN", "starting_structure": "a calculated one from the Materials Project"}, "values": {"spontaneous_polarisation_μC_per_cm2": null, "switching_barrier_upper_bound_meV_per_atom": 68.8, "polar_well_depth_upper_bound_meV_per_atom": 68.8, "ideal_switching_field_upper_bound_MV_per_cm": null, "polarisation_by_this_route_μC_per_cm2": 9.1, "its_components_along_the_axes_μC_per_cm2": {"b": 9.1}, "quanta_between_branches_μC_per_cm2": {"b": 15.6}, "shifts_along_the_polarisation_Å": {"Bi1": 0.24, "Bi2": 0.24, "Bi3": 0.12, "Bi4": -0.23, "Bi5": 0.1, "Mo1": 0.33, "Mo2": 0.0, "O1": 0.05, "O2": -0.02, "O3": -0.63, "O4": -0.12, "O5": -0.37, "O6": 0.38, "O7": -0.34, "O8": 0.22, "O9": -0.04, "O10": -0.31, "O11": 0.65, "O12": 0.21, "O13": 0.34}, "reference_band_gap_eV": 1.39, "reference_energy_above_the_crystal_meV_per_atom": 68.8, "reference_structure": {"space_group": "C2/m", "cell": {"a": 23.338, "b": 5.452, "c": 8.628, "beta": 96.6}, "sites": [["Bi", "4i", 0.0782, 0, 0.5888], ["Bi", "4i", 0.1452, 0, 0.2219], ["Bi", "4i", 0.2386, 0, 0.824], ["Bi", "4i", 0.316, 0, 0.5005], ["Bi", "4i", 0.4697, 0, 0.6834], ["Mo", "2a", 0, 0, 0], ["Mo", "4i", 0.3873, 0, 0.0635], ["O", "4h", 0, 0.2631, 0.5], ["O", "4i", 0.002, 0, 0.2124], ["O", "4i", 0.177, 0, 0.6354], ["O", "4i", 0.4045, 0, 0.2673], ["O", "8j", 0.0597, 0.2625, 0.0194], ["O", "8j", 0.1062, 0.2585, 0.4034], ["O", "8j", 0.1666, 0.2651, 0.9823], ["O", "8j", 0.2148, 0.2542, 0.3185]]}}, "ground_state": {"method": "r²SCAN", "program": "dft", "energy_above_hull_meV_per_atom": 0, "magnetic_order": "none"}, "notes_on_the_results": {"notes": ["The polarisation is given as this route's and not as the crystal's, since the route carries so little charge for its barrier that a field is unlikely to drive it.", "The shifts of the crystal's sites run from the reference to the crystal, and are measured from the mean of the O atoms. The largest shift in any direction is 1.34 Å, of O.", "No switching field is given, since that needs a clear barrier, and a polarisation that is sizeable and grows steadily all along the path.", "The path has a gap at every point that was calculated.", "The remaining notes are on the crystal's structure and ground state.", "The ground state's band edges weren't searched for again with spin–orbit coupling, so its gap with that may be too wide.", "Without spin–orbit coupling, a wide gap in r²SCAN of an oxide of Bi is typically within about 10% of the measured edge of absorption."]}, "run_times": {"this_property": ["The learned potential PET-OMat, screening of polarisation-switching paths (37 atoms, 2 paths): 28 s on 4 vCPUs (AMD EPYC).", "r²SCAN relaxation, 3 runs (37 atoms): from 33 s (80 k-points, 2 steps) to 4.6 min (25 k-points, 16 steps) on 16 vCPUs (AMD EPYC), summing to 6.0 min.", "r²SCAN single point with band energies, 2 runs (37 atoms, 25 k-points): 19 s (bands at 25 k-points) and 27 s (bands at 75 k-points) on 16 vCPUs (AMD EPYC).", "r²SCAN single point with Berry-phase polarisation, 14 runs (37 atoms, 75 k-points): 89 s to 5.4 min each on 16 vCPUs, summing to 41 min.", "Together these used 13 vCPU-hours."]}}